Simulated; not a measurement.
{"formula": "Ca2FeRhO6", "space_group": "P2_1/c", "property": "altermagnetism and spin splitting", "method": {"name": "r²SCAN+U (U = 2.5 eV on Fe)", "program": "dft", "known_error": "Its classing of a given order agreed with a second analysis for all 137 antiferromagnets in our tests, so it is as sure as the calculated order and structure."}, "notes": ["The remaining notes are on the crystal's structure and ground state.", "r²SCAN+U can choose the wrong magnetic order, or give one to a crystal that really has none."], "caution": "The crystal's structure or ground state is in some doubt; see the notes after the results.", "values": {"is_altermagnet": false, "largest_spin_moment_within_a_sphere_μB": 3.86, "best_other_order_less_best_altermagnet_meV_per_magnetic_atom": -29}, "structure": {"cell": {"a": 5.355, "b": 5.476, "c": 9.363, "beta": 125.03}, "sites": [["Ca", "4e", 0.2592, 0.0536, 0.7483], ["Fe", "2a", 0, 0, 0], ["Rh", "2d", 0.5, 0, 0.5], ["O", "4e", 0.164, 0.023, 0.2496], ["O", "4e", 0.2463, 0.7032, 0.0455], ["O", "4e", 0.3504, 0.2096, 0.0438]], "relaxed_in": "r²SCAN+U (U = 2.5 eV on Fe)", "starting_structure": "a calculated one from the Alexandria database"}, "ground_state": {"method": "r²SCAN+U", "program": "dft", "energy_above_hull_meV_per_atom": 7, "magnetic_order": "antiferromagnetic"}, "notes_on_the_results": {"notes": ["In the calculated order, spins are opposed in half of the Fe–Rh pairs at 3.83 Å and in all of the Fe–Fe pairs at 5.36 Å. The real crystal's pattern can be another.", "It isn't an altermagnet, since a translation takes one spin's atoms to the other's, which makes the two spins' bands the same at every k-point. Of the orders that were searched, the best altermagnet lies 29 meV per Fe or Rh atom higher. That compares the best order of each sort on the structure and k-points of the search's rougher runs, and so leaves out what each gains by relaxing.", "The remaining notes are on the crystal's structure and ground state.", "Learned potentials relaxed some other structures of this formula and put them higher, and DFT didn't calculate them, so one may still be lower.", "In its magnetic order, a distortion shifts atoms by up to 0.03 Å, which is averaged out in the structure that is given.", "The crystal comes out as a metal with its U, which suits insulators: a U favours moments, and an order of charges or orbitals that would open a gap can be missed.", "The ground state leaves out spin–orbit coupling, which is strong on Rh, and can change or remove the moments, and with them the order and any gap."]}}